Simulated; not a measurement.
{"material": "amorphous Si₇₁H₂₉ at 2.209 g/cm³", "family": "covalent amorphous films", "design": {"base": "Si", "second": "H", "second_percent": 29, "third": null, "third_percent": 0, "fourth": null, "fourth_percent": 0, "packing": 101}, "nominal_atomic_percent": {"H": 29.0, "Si": 71.0}, "method": "Learned potentials (NEPs) cooled 6 melts of about 124 atoms (starting temperature 1900 to 2000 K) at 4.4 to 270 K/ps, at the design's density. Of several coolings of each, the amorphous one of lowest energy was annealed by the learned potential PET-MAD. The amorphous ones were 5 from NEP89 and 1 from the NEP fitted to PBEsol. r²SCAN+rVV10 then relaxed each glass's atoms at 0 K. Springs hindered gas molecules from forming while it was hot, and where there is Si they also hinder any O from bonding to C or H. The density is an input. So fast a quench leaves far more dangling bonds than a real film has, and the composition may really crystallise or unmix. VASP then calculated the cells in r²SCAN+rVV10 at one k-point, without spin. A cell counts as relaxed if no force is over 0.15 eV/Å. A learned potential proposes how the ions follow a strain or a field, and directions in which it slides are pinned. That can leave one cell's modulus a fifth too high. The moduli are Voigt's averages, an upper bound. Neighbours are counted within 0.4 Å of the sum of their covalent radii but not across four-membered rings, and their means are over the atoms other than hydrogen. The mean bond length averages each kind of bond's median, and leaves out bonds to hydrogen. The formation energy is from the elements' crystals and molecules, whose runs had their own cutoff and k-meshes, with no correction. The electrons' responses are plain r²SCAN's. ε∞ and the Born charges are from our DFT code, by perturbation theory on a 6×6×6 mesh, and the ions' part of κ from its r²SCAN+rVV10 forces at one k-point, all with the cells as VASP had relaxed them. VASP's spectrum, of independent electrons on a 2×2×2 mesh, serves only to test each cell's gap and ε∞. No index is given.", "check_against_measurements": {"summary": "Against measurements on deposited films, at their measured densities, this method's mean error, and its root-mean-square error in a change, were: Young's modulus 15% high and 31% (9 cases, and 4 with no value); index 31% high and 76% (10 cases, and 7 with no value); dielectric constant κ 4% low and 23% (13 cases, and 1 with no value). Over amorphous materials of all sorts, they were 1% high and 2% for 50 bond lengths, and 1% high and 13% for 53 coordination numbers. The index did no better than predicting no change. No formation energy or thermal conductivity was compared. Those cases had ε∞, the Born charges and the forces from VASP, so κ with our DFT code's hasn't been compared with measurements.", "properties": {"Young's modulus": {"bar": "missed, with an error in a change of 31%, against a bar of 22% and 143% for predicting no change", "least_change_taken_as_resolved": "37%"}, "dielectric constant κ": {"bar": "missed, with an error in a change of 23%, against a bar of 15% and 40% for predicting no change", "least_change_taken_as_resolved": "27%"}, "mean bond length": {"bar": "missed, with an error in a change of 2.7% among films, against a bar of 2% and 22% for predicting no change", "least_change_taken_as_resolved": "4%"}, "mean coordination number": {"bar": "missed, with an error in a change of 13% (15% among films), against a bar of 10% and 69% for predicting no change", "least_change_taken_as_resolved": "17%"}}, "failed": {"refractive index": "an error in a change of 76%, against a bar of 3.5% and 18% for predicting no change"}}, "density_g_per_cm3": {"mean": 2.209, "standard_error": 0.0, "cells": 6}, "youngs_modulus_gpa": {"mean": 87.658, "standard_error": 2.774, "cells": 6}, "static_dielectric_constant": {"mean": 19.112, "standard_error": 0.198, "cells": 2}, "mean_coordination": {"mean": 4.002, "standard_error": 0.009, "cells": 6}, "mean_bond_length_angstrom": {"mean": 2.328, "standard_error": 0.001, "cells": 6}, "formation_energy_ev_per_atom": {"mean": 0.238, "standard_error": 0.005, "cells": 6}, "pressure_gpa": {"mean": 4.297, "standard_error": 0.18, "cells": 6}, "reuss_lower_bound_on_youngs_modulus_gpa": 84.182, "neighbours": null, "notes_on_the_results": {"why_null": "Values of neighbours that aren't known to be sound are left out.", "remarks": ["Cell 2 gave no response to a field. Its gap in r²SCAN is under 0.25 eV on the spectrum's mesh. Defect levels often inflate such a cell's ε∞, so it has no ε∞ or κ.", "Cell 4 gave no response to a field. Its gap in r²SCAN is under 0.25 eV on the spectrum's mesh. Defect levels often inflate such a cell's ε∞, so it has no ε∞ or κ.", "HSE06's highest filled and lowest empty levels at Γ, which may be a defect's, lie 0.71, 0.22, 0.57, 0.53 eV apart in the cells. It puts the six levels on each side of the gap 0.36 eV further apart, on average, than r²SCAN does."]}, "run_times": ["melt and quenches on learned NEPs in LAMMPS, and an anneal on PET-MAD-S 1.6, 6 runs (124 to 125 atoms): 6,693 to 6,992 s each on 4 vCPUs (AMD EPYC).", "r²SCAN response to a field in our DFT code, 2 runs (124 atoms): 118 to 128 s each on one H100.", "r²SCAN+rVV10 force constants in our DFT code, along moves proposed by the learned potential PET-MAD-S 1.6, 2 runs (124 atoms): 214 to 708 s each on 8 vCPUs (Intel Xeon)."]}